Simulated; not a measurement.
{"formula": "Ba3Ac2UAs6", "space_group": "C2/m", "property": "refractive index and optical absorption", "method": {"name": "r²SCAN+rVV10 by independent particles, moved to HSE06's gap, without excitons, local fields, phonons or spin–orbit coupling", "program": "dft", "known_error": "In our tests on 54 crystals with direct gaps over 1.2 eV, it missed the refractive index measured below the gap by 3% on average, while Abbe numbers were about a quarter too high, and absorption near the edge was often only half the measured."}, "notes": ["With an empty 5f shell, the real absorption can begin far under HSE06's gap. UO₃'s begins about 1 eV under it (Wei et al., Chem. Sci. 16, 6744, 2025), and uranyl salts absorb from 2.5 eV (Skrodzki et al., Sci. Rep. 8, 11629, 2018), though our HSE06 gives UO₂F₂ a gap of 5.0 eV. If p, d or f levels of uranium form a band edge, spin–orbit coupling mixes them, which can brighten a weak or forbidden transition, though not one that parity forbids, and can shrink the spread between polarisations. r²SCAN+rVV10 misplaces the f levels of uranium, so the transitions from or to them are unreliable.", "The onsets share the error of HSE06's gap. In our three tests on gaps that end in an empty f level, HSE06 without spin–orbit coupling lay 0 to 1.1 eV above the measured optical gap.", "Coordinates of k are in the reciprocal axes of the conventional cell.", "The remaining notes are on the crystal's structure and ground state.", "With spin–orbit coupling a gap in r²SCAN+rVV10 is usually too narrow, so it needn't be nearer the real one than the gap without."], "caution": "Some of these results are doubtful; see the notes after them.", "structure": {"cell": {"a": 7.768, "b": 13.432, "c": 7.946, "beta": 109.08}, "sites": [["Ba", "2a", 0, 0, 0], ["Ba", "4g", 0, 0.329, 0], ["Ac", "4h", 0, 0.1659, 0.5], ["U", "2d", 0, 0.5, 0.5], ["As", "4i", 0.2746, 0, 0.7149], ["As", "8j", 0.2209, 0.3503, 0.7143]], "relaxed_in": "r²SCAN+rVV10", "starting_structure": "a calculated one from the Alexandria database"}, "values": {"refractive_index_at_long_wavelengths": 3.31, "electronic_permittivity": 11.0, "refractive_index_at_589_nm": 3.63, "refractive_index_at_589_nm_by_polarisation": {"at 5° from a": 3.54, "nearly perpendicular to the ab plane": 3.47, "along b": 3.87}, "birefringence_at_long_wavelengths": 0.15, "birefringence_at_589_nm": 0.403, "abbe_number": null, "onset_of_direct_absorption_at_1_per_μm_eV": 1.21, "onset_above_band_gap_eV": 0.09, "onset_of_direct_absorption_at_10_per_μm_eV": 1.51, "direct_absorption_at_589_nm_per_μm": 39, "efficiency_of_an_ideal_solar_cell_0.5_μm_thick_by_direct_absorption_percent": 29.2}, "ground_state": {"method": "r²SCAN+rVV10", "program": "dft", "energy_above_hull_meV_per_atom": 49, "magnetic_order": "none"}, "notes_on_the_results": {"notes": ["Every transition is moved up by 0.51 eV, which makes the least direct gap 1.16 eV, as in HSE06. The band gap in HSE06 is 1.12 eV, and without phonons nothing is absorbed between the two.", "The transition across r²SCAN+rVV10's least direct gap, at a point near k = (0.14, 1, 0.36), is weak: its Kane energy 2|p|²/m is 0.03 eV, as a mean over polarisations. The first transition at that point whose mean Kane energy is 1 eV or more lies 2.33 eV higher.", "Some polarisation reaches 1 per μm at 1.18 eV, and at 1.37 eV all of them do, a spread of 0.18 eV. The first polarisation lies along b and the last along b, 0° apart. In between, the strongest absorption falls back to 1.3 per μm, at 1.35 eV.", "Up to 8 eV, the mean ε₂, smoothed by 0.1 eV, has peaks of 12 at 2.1 eV and 8.7 at 5.7 eV.", "Light of 589 nm lies above the direct gap, so the index there is the real part of a complex one, which we haven't tested and which can change fast with the wavelength. The mean index doesn't rise from 656 nm to 486, where it is 3.70 and 2.70, so it has no Abbe number.", "Sunlight (AM1.5G) offers 43.9 mA/cm² above the band gap of 1.12 eV, of which a film 500 nm thick on a mirror, with no reflection at its front, absorbs 38.6. With only the radiative loss of a perfect absorber with that gap, a film's efficiency would be 29.2%.", "Spin–orbit coupling, which is left out, narrows the least direct gap by 0.10 eV, and may move the onsets by as much.", "The remaining notes are on the crystal's structure and ground state.", "At its size, the gap in r²SCAN+rVV10 is typically 20 to 40% too narrow, by our tests, and can be under half the real one."]}, "run_times": {"this_property": ["HSE06 single point with band energies (12 atoms, 36 k-points, bands at 6 k-points): 3.4 min on 32 vCPUs (AMD EPYC).", "r²SCAN+rVV10 single point with independent-particle optics, 2 runs (12 atoms, 100 k-points): 42 s (1 k-point for the optics, 71 empty bands) and 13 min (119 empty bands, k·p interpolation between the k-points) on 16 vCPUs (Intel Xeon).", "Together these used 5.4 vCPU-hours."]}}